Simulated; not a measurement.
{"guest": "In", "face": "CoSi₂(111)", "about": "In in place of Co, from the face inwards. That bears on whether it gathers at the face of a growing film of CoSi2, or is buried in it. The face was cut from the crystal with a = 5.35 Å, with Si outermost. ", "method": "Plane-wave PAW DFT in VASP 6.6.1, with its usual datasets at 450 eV. rev-vdW-DF2 made the structures, from the proposals of the learned potential PET-MAD. RPBE, BEEF-vdW and r²SCAN+rVV10 are single points on those, with all lengths scaled to each one's own lattice. The face is an ideal one, in a small cell with no other defect, and energies are electronic unless they say otherwise. The slab is Co16Si32, 10.7 Å thick with its lowest 12 atoms held, in a cell of 0.50 nm² by 24.3 Å. Its k-mesh is 3×3 for structures and 5×5 for energies, which are extrapolated from a Gaussian smearing of 0.2 eV, and have a dipole correction. The slab's runs have no spin, and each state was tested for a magnet from one start in rev-vdW-DF2. Against rev-vdW-DF2's, lengths are +0.7% in RPBE, +0.2% in BEEF-vdW, -0.7% in r²SCAN+rVV10. The guest is counted from InH3 less 3/2 H2, in the gas, and the atom that it replaces from ferromagnetic solid Co, which needn't be in equilibrium with this compound.", "search": "One Co atom was replaced in each of 2 of its planes. At each site, PET-MAD relaxed 32 starts up to 1.5 Å off the site, and DFT the lowest one or two that stayed within 2.4 Å of it and left the other atoms on theirs. Any structure in which whole planes of the film had slid was set aside, even if lower, since these values are for the unfaulted film. The guest may be lower between the atoms, on top of the face, or where a neighbour has filled the site, none of which is sought here, and nor is any barrier.", "known_errors": ["Our check against measurements, mostly quoted ones, had only lone atoms in pure metals, with no halogen and only two on a lattice site. It added the interstitials' zero-point energies. For the deepest H's energy against the enthalpy of solution in the bulk, in 14 cases (H), rev-vdW-DF2 was off by a mean 0.11 eV (24% of their mean size), and by 21% in the changes between them, which met our mark. The first figure is 42% in RPBE, 52% in BEEF-vdW and 23% in r²SCAN+rVV10. For the face's state against the deepest, beside the enthalpy of segregation, in 15 cases (C, S, Si and H), rev-vdW-DF2 was off by a mean 0.29 eV (23% of their mean size), and by 56% in the changes between them, which missed our mark. The first figure is 25% in RPBE, 25% in BEEF-vdW and 30% in r²SCAN+rVV10. Those on a lattice site were off by 0.70 eV (50%) and 0.75 eV (79%), against measurements that we had marked beforehand as weak.", "In random samples, the differences between a case's states and tops moved by a mean 0.01 eV (1% of their mean size) and at most 0.10 eV, in 174 cases, with two more k-points each way in rev-vdW-DF2. Lone atoms' formation energies then moved by a mean 0.01 eV (1% of their mean size) and at most 0.14 eV, in 171 cases. The Bader charges' grid wasn't tested.", "Our DFT code, a second code with its own datasets, differed on the energies between states and tops by a mean 0.02 eV (1% of their mean size) and at most 0.14 eV, in 122 cases, and in r²SCAN+rVV10 by a mean 0.02 eV (1% of their mean size) and at most 0.15 eV, in 122 cases. It didn't repeat the formation energies.", "On lattice sites, a larger slab moved those differences in rev-vdW-DF2 by a mean 0.11 eV (13% of their mean size) and at most 0.53 eV, in 18 cases, and the formation energies by a mean 0.09 eV (5% of their mean size) and at most 0.59 eV, in 20 cases.", "Between the atoms, a larger slab moved those differences in rev-vdW-DF2 by a mean 0.08 eV (4% of their mean size) and at most 0.37 eV, in 9 cases, and the formation energies by a mean 0.05 eV (4% of their mean size) and at most 0.20 eV, in 9 cases.", "With three times the starts, on the same potential, 1 of 119 states and 1 of 15 tops were new or over 0.05 eV lower."], "sites": [{"site_under_the_outermost_atoms_Å": 0.7, "the_guest_lies": "beside or over the vacancy, rather than in it", "formation_energy_eV": {"rev-vdW-DF2": -0.8, "RPBE": -0.4, "BEEF-vdW": -0.75, "r²SCAN+rVV10": -0.84, "range": "0.44 eV, 63% of their mean size", "signs": "agree"}, "energy_over_that_at_3.8_Å_eV": {"rev-vdW-DF2": -2.71, "RPBE": -2.7, "BEEF-vdW": -2.89, "r²SCAN+rVV10": -2.77, "range": "0.19 eV, 7% of their mean size", "signs": "agree"}, "in_rev-vdW-DF2": {"move_off_the_site_Å": 2.1, "height_over_the_clean_face's_outermost_atoms_Å": 1.42, "nearest_neighbours_Å": {"Si": [2.7, 2.7, 2.7]}, "bader_charge_e": 0.35, "largest_move_of_a_film_atom_Å": 0.14, "it_and_its_neighbours_Å": "In 0.00 0.00 1.42; Si 1.99 -1.15 -0.01; Si 0.00 2.30 -0.01; Si -1.99 -1.15 -0.01"}}, {"site_under_the_outermost_atoms_Å": 3.8, "the_guest_lies": "in the site", "formation_energy_eV": {"rev-vdW-DF2": 1.92, "RPBE": 2.29, "BEEF-vdW": 2.14, "r²SCAN+rVV10": 1.93, "range": "0.37 eV, 18% of their mean size", "signs": "agree"}, "in_rev-vdW-DF2": {"move_off_the_site_Å": 0.25, "height_over_the_clean_face's_outermost_atoms_Å": -3.53, "nearest_neighbours_Å": {"Si": [2.61, 2.61, 2.61, 2.63, 2.63, 2.63, 2.69, 2.71]}, "bader_charge_e": -0.14, "largest_move_of_a_film_atom_Å": 0.64, "it_and_its_neighbours_Å": "In 0.00 0.00 -3.53; Si -2.12 -1.23 -2.64; Si 0.00 2.45 -2.64; Si 2.12 -1.23 -2.64; Si 0.00 -2.42 -4.57; Si 2.09 1.21 -4.57; Si -2.09 1.21 -4.57; Si 0.00 0.00 -6.22; Si 0.00 0.00 -0.82"}}], "doubts": ["Some of these results are doubtful; see the notes after them."], "notes_on_the_results": {"doubts": ["The state at 3.8 Å isn't the lowest that was found. A structure with one of the film's atoms moved by over 1.5 Å lies 0.75 eV lower, in rev-vdW-DF2 on the structures' mesh, and such structures weren't sought for themselves."]}, "run_times": ["rev-vdW-DF2 single points on a crystal at several volumes in VASP, 2 runs (2 to 3 atoms): 390 to 432 s each on 16 vCPUs (AMD EPYC).", "RPBE single points on a crystal at several volumes in VASP, 2 runs (2 to 3 atoms): 37 to 76 s each on 16 vCPUs (AMD EPYC).", "BEEF-vdW single points on a crystal at several volumes in VASP, 2 runs (2 to 3 atoms): 399 to 445 s each on 16 vCPUs (AMD EPYC).", "r²SCAN+rVV10 single points on a crystal at several volumes in VASP, 2 runs (2 to 3 atoms): 148 to 214 s each on 16 vCPUs (AMD EPYC).", "a search with the learned potential PET-MAD, 3 runs (48 atoms): 49 to 61 s each on 16 vCPUs (AMD EPYC).", "rev-vdW-DF2 relaxation of a slab in VASP, with the learned potential PET-MAD choosing the steps, 5 runs (48 atoms): 300 to 484 s each on 16 vCPUs (AMD EPYC, Intel Xeon).", "rev-vdW-DF2 single point on a slab in VASP, with Bader's charges by critic2, 3 runs (48 atoms): 343 to 617 s each on 16 vCPUs (AMD EPYC, Intel Xeon).", "RPBE, BEEF-vdW and r²SCAN+rVV10 single points on a slab in VASP, 3 runs (48 atoms): 1,640 to 3,196 s each on 16 vCPUs (AMD EPYC, Intel Xeon).", "rev-vdW-DF2 test for spin in VASP, 3 runs (48 atoms): 543 to 587 s each on 16 vCPUs (AMD EPYC, Intel Xeon).", "rev-vdW-DF2 relaxation of a molecule, and its single points in four functionals, in VASP, 2 runs (2 to 4 atoms): 132 to 344 s each on 16 vCPUs (AMD EPYC)."]}